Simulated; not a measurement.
{"formula": "Ta6Nb5Au", "space_group": "Immm", "property": "electric field gradients and quadrupole couplings", "method": {"name": "r²SCAN", "program": "dft", "known_error": "These runs use's own PAW data, which differ from the ground state's."}, "notes": ["The gradients are for atoms at rest. Vzz is the tensor's principal value of largest size. A coupling is the size of eQVzz/h, for the isotope's tabulated quadrupole moment Q (Stone, IAEA, INDC(NDS)-0833, 2021). A site's number counts its element's sites in the structure's order.", "Spin–orbit coupling is left out, which can move the gradients at and beside Ta and Au. In our tests it moved some heavy elements' by next to nothing, and Bi's in Bi₂Se₃ by over half."], "caution": "Some of these results are doubtful; see the notes after them.", "values": {"sites": {"Ta1": {"Vzz_1e21_V_per_m2": -19.7, "asymmetry": 0.44, "isotope": "181Ta", "quadrupole_coupling_size_MHz": 1510, "highest_NQR_line_MHz": 317}, "Ta2": {"Vzz_1e21_V_per_m2": 5.03, "asymmetry": 0.94, "isotope": "181Ta", "quadrupole_coupling_size_MHz": 386, "highest_NQR_line_MHz": 74.8}, "Nb1": {"Vzz_1e21_V_per_m2": 1.97, "asymmetry": 0.89, "isotope": "93Nb", "quadrupole_coupling_size_MHz": 15.2, "highest_NQR_line_MHz": 2.37}, "Nb2": {"Vzz_1e21_V_per_m2": 5.53, "asymmetry": 0.11, "isotope": "93Nb", "quadrupole_coupling_size_MHz": 42.8, "highest_NQR_line_MHz": 7.12}, "Nb3": {"Vzz_1e21_V_per_m2": -1.42, "asymmetry": 0.58, "isotope": "93Nb", "quadrupole_coupling_size_MHz": 11.0, "highest_NQR_line_MHz": 1.78}, "Au": {"Vzz_1e21_V_per_m2": -2.54, "asymmetry": 0.86, "Vzz_axis": "along c", "isotope": "197Au", "quadrupole_coupling_size_MHz": 33.6, "highest_NQR_line_MHz": 18.8}}}, "structure": {"cell": {"a": 4.766, "b": 9.245, "c": 9.766}, "sites": [["Ta", "4g", 0, 0.2477, 0], ["Ta", "8l", 0, 0.2528, 0.3298], ["Nb", "2b", 0, 0.5, 0.5], ["Nb", "4i", 0, 0, 0.1673], ["Nb", "4j", 0.5, 0, 0.3322], ["Au", "2c", 0.5, 0.5, 0]], "relaxed_in": "r²SCAN", "starting_structure": "a calculated one from the Alexandria database"}, "ground_state": {"method": "r²SCAN", "program": "dft", "energy_above_hull_meV_per_atom": 35, "magnetic_order": "none"}, "notes_on_the_results": {"notes": ["By Löwdin's projections in the DFT code, Au's d orbitals hold 9.40 electrons, and dxy + dx²−y² − (dxz + dyz)/2 − dz² is −0.01, with z along the axis of Vzz. These counts move charge from anions to cations, so they compare only between sites with like neighbours, and to about 0.03 electron. A positive imbalance makes Vzz more positive, but uneven p orbitals, which aren't counted, often outweigh it.", "The gradient at Au is less sure than the known error says. Those of linear gold(I) were 11 to 38% too small, and those of square-planar gold(III) up to 1.9 mm/s off, most of all where the measured one is near zero.", "At Ta1, Ta2, Nb1, Nb2 and Nb3, a coarser mesh of k-points may change the gradient by up to a quarter, or by 0.04 × 10²¹ V/m² where it is small.", "Where the asymmetry is near 1, Vzz's sign and axis say little."]}, "run_times": {"this_property": ["r²SCAN single point with electric field gradients (12 atoms, 1,029 k-points): 2.8 min on 4 vCPUs (Intel Xeon).", "r²SCAN single point with electric field gradients on a coarser k-mesh as a check (12 atoms, 540 k-points): 1.8 min on 4 vCPUs (Intel Xeon).", "r²SCAN single point (12 atoms, 540 k-points): 19 s on 16 vCPUs (AMD EPYC).", "Together these used 24 vCPU-minutes."]}}